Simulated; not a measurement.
{"formula": "K2NaBO3", "space_group": "C2", "property": "Bader charges", "method": {"name": "r²SCAN, with Bader's analysis of the density", "program": "our DFT code", "known_error": "In our tests on over 100 crystals, our DFT code's and VASP's mean charges of an element differed by 0.01 e in the median, and by about 0.3 e at most, in perchlorates, where our DFT code's match a calculation with all the electrons."}, "notes": ["A Bader charge is not an oxidation state: in a salt it's usually smaller, and in an alloy it also counts how the atoms share the space.", "Our own script averages the atoms' charges, and gives any maximum of the density on a bond between two like atoms of a non-metal or metalloid to those atoms.", "The remaining notes are on the crystal's structure and ground state.", "The gap in r²SCAN is typically 20 to 30% too narrow, by our tests."], "caution": "The crystal's structure or ground state is in some doubt; see the notes after the results.", "structure": {"cell": {"a": 9.371, "b": 6.473, "c": 7.243, "beta": 101.33}, "sites": [["K", "2a", 0, 0, 0], ["K", "2b", 0, 0.3367, 0.5], ["K", "4c", 0.1713, 0.81, 0.6399], ["Na", "4c", 0.138, 0.4866, 0.9301], ["B", "4c", 0.1955, 0.737, 0.2384], ["O", "4c", 0.0732, 0.6172, 0.2437], ["O", "4c", 0.2114, 0.9354, 0.3112], ["O", "4c", 0.196, 0.1595, 0.8494]], "relaxed_in": "r²SCAN", "starting_structure": "a calculated one from the Open Quantum Materials Database"}, "values": {"mean_charges_e": {"K": 0.83, "Na": 0.86, "B": 2.36, "O": -1.63}, "mean_basin_volumes_Å3": {"K": 20.1, "Na": 8.8, "B": 1.8, "O": 19.0}}, "ground_state": {"method": "r²SCAN", "program": "our DFT code", "energy_above_hull_meV_per_atom": 16, "magnetic_order": "none"}, "notes_on_the_results": {"notes": ["The remaining notes are on the crystal's structure and ground state.", "The crystal's relaxation moved far from the starting structure."]}, "run_times": {"this_property": ["Our DFT code, r²SCAN single point with Bader charges (14 atoms, 192 k-points): 38 s on 4 vCPUs (Intel Xeon)."]}}